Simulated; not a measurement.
{"formula": "Ca3SbP", "space_group": "Pnma", "property": "Mössbauer parameters", "of": {"nucleus": "121Sb"}, "method": {"name": "r²SCAN+rVV10", "program": "dft", "known_error": "In our tests its isomer shifts missed 16 measured ones by 0.5 mm/s on average, and its quadrupole couplings missed 83 measured ones of various elements, three of them Sb's, by 10% in the median."}, "notes": ["The parameters are for atoms at rest. Velocities are for the γ ray of 37.13 keV. The coupling is eQVzz, for the ground level's tabulated quadrupole moment Q of −543 mb (Stone, IAEA, INDC(NDS)-0833, 2021).", "The isomer shift is against InSb, from the density at the nucleus by a straight line that is fitted to the measured shifts of 16 sites. In our tests that line put InSb itself at +0.47 mm/s, and not at zero. How well it ranks similar crystals hasn't been tested.", "Spin–orbit coupling is left out, which can move the gradients at and beside Sb. In our tests it moved some heavy elements' by next to nothing, and Bi's in Bi₂Se₃ by over half.", "The remaining notes are on the crystal's structure and ground state.", "The gap in r²SCAN+rVV10 is typically 20 to 30% too narrow, by our tests."], "structure": {"cell": {"a": 7.785, "b": 10.532, "c": 7.404}, "sites": [["Ca", "4c", 0.047, 0.25, 0.1109], ["Ca", "8d", 0.1965, 0.056, 0.6935], ["Sb", "4c", 0.4332, 0.25, 0.9813], ["P", "4a", 0, 0, 0]], "relaxed_in": "r²SCAN+rVV10", "starting_structure": "a calculated one from the Alexandria database"}, "values": {"sites": {"Sb": {"isomer_shift_mm_per_s": 1.33, "quadrupole_coupling_mm_per_s": 2.08, "Vzz_1e21_V_per_m2": -4.73, "asymmetry": 0.27, "Vzz_axis": "at 64° to its shortest bond (to Ca)"}}}, "ground_state": {"method": "r²SCAN+rVV10", "program": "dft", "energy_above_hull_meV_per_atom": 0, "magnetic_order": "none"}, "notes_on_the_results": {"notes": ["By Löwdin's projections, Sb's valence shell holds 1.61 s and 4.32 p electrons, of which the p orbital along the axis of Vzz holds 1.45 electrons, and the two across it 1.44 each on average. These counts move charge from anions to cations, so they compare only between sites with like neighbours, and to about 0.03 electron. In our tests an imbalance of under 0.2 electron followed the gradient poorly. In a few test crystals an s electron was worth about −19 mm/s of shift, and a p electron +1."]}, "run_times": {"this_property": ["r²SCAN+rVV10 single point with electric field gradients (20 atoms, 72 k-points): 13 s on 16 vCPUs (AMD EPYC).", "r²SCAN+rVV10 single point (20 atoms, 72 k-points): 17 s on 16 vCPUs (AMD EPYC).", "Together these used 8.0 vCPU-minutes."]}}